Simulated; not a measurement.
{"formula": "C8H16CuF6N4O4V", "space_group": "P2/c", "property": "effective masses", "method": {"name": "r²SCAN+rVV10 without spin–orbit coupling or phonons, as the bare bands' conductivity masses, averaged over each edge's carriers at 300 K", "program": "The DFT code and BoltzTraP2 26.3.1"}, "notes": ["A carrier's mass is the harmonic mean over directions.", "The distance to the next band is the least at one k-point, among the states within 0.1 eV of the edge.", "The moments are held in their order, which a real crystal may have lost at 300 K. Another order, even of nearly the same energy, can halve or double a heavy mass.", "Values are capped at 50 mₑ. A heavier mass is only rough, and the interpolation's noise can make it far too light.", "Coordinates of k are in the reciprocal axes of the conventional cell.", "The remaining notes are on the crystal's structure and ground state.", "Without a U, the gap in r²SCAN+rVV10 of a compound with moments on an open d shell can be several times too narrow.", "r²SCAN+rVV10 can choose the wrong magnetic order, or give one to a crystal that really has none."], "caution": "Some of these results are doubtful; see the notes after them.", "values": {"electron_mass_mₑ": "over 50", "electron_masses_by_direction_mₑ": {"along a": "over 50", "normal to the ab plane": "over 50", "along b": "over 50"}, "electron_density_of_states_mass_mₑ": 29, "effective_density_of_conduction_states_at_300_K_per_cm3": 4e+21, "conduction_bottom_at": "zone-boundary point k = (0.5, 0, −0.5)", "distance_to_the_next_conduction_band_of_its_spin_eV": 0.0, "hole_mass_mₑ": "over 50", "hole_masses_by_direction_mₑ": {"along a": "over 50", "along b": "over 50", "normal to the ab plane": "over 50"}, "hole_density_of_states_mass_mₑ": 19, "effective_density_of_valence_states_at_300_K_per_cm3": 2.1e+21, "valence_top_at": "zone-boundary point k = (0, 0.5, 0)", "distance_to_the_next_valence_band_of_its_spin_eV": 0.75}, "structure": {"cell": {"a": 8.31, "b": 9.718, "c": 9.62, "beta": 91.9}, "sites": [["N", "4g", 0.0016, 0.1007, 0.1016], ["N", "4g", 0.0036, 0.3974, 0.1002], ["H", "4g", 0.1626, 0.2955, 0.5305], ["H", "4g", 0.1694, 0.4773, 0.7081], ["H", "4g", 0.1851, 0.0084, 0.8116], ["H", "4g", 0.1877, 0.19, 0.9941], ["H", "4g", 0.371, 0.0689, 0.666], ["H", "4g", 0.3717, 0.3512, 0.9502], ["H", "4g", 0.3766, 0.1671, 0.545], ["H", "4g", 0.3803, 0.4709, 0.8478], ["Cu", "2e", 0, 0.2503, 0.25], ["V", "2f", 0.5, 0.2344, 0.25], ["C", "4g", 0.0893, 0.3865, 0.5152], ["C", "4g", 0.0931, 0.4891, 0.6155], ["C", "4g", 0.1014, 0.0047, 0.8952], ["C", "4g", 0.1029, 0.1058, 0.9968], ["O", "4g", 0.3024, 0.131, 0.6115], ["O", "4g", 0.3041, 0.4117, 0.8936], ["F", "2f", 0.5, 0.0423, 0.25], ["F", "2f", 0.5, 0.425, 0.25], ["F", "4g", 0.2786, 0.2359, 0.266], ["F", "4g", 0.4679, 0.2304, 0.0614]], "relaxed_in": "r²SCAN+rVV10", "starting_structure": "a measured one from the Crystallography Open Database"}, "ground_state": {"method": "r²SCAN+rVV10", "program": "dft", "energy_above_hull_meV_per_atom": 207, "magnetic_order": "antiferromagnetic", "kind_of_order_is_decided_in_this_method": false}, "notes_on_the_results": {"notes": ["Electrons, whose edge lies at the zone-boundary point k = (0.5, 0, −0.5): 320 mₑ along a, 4100 normal to the ab plane and 9500 along b, with a harmonic mean of 870. Their density-of-states mass, with all bands and valleys, is 29.5 mₑ. At the edge's own wavevector, the next band of its spin lies 0.01 eV higher. Among the states within 0.1 eV of the edge, that vertical distance falls to zero.", "The valence band comes within 0.02 eV of its top at the zone-boundary point k = (0.5, 0, −0.5) too.", "Holes, whose edge lies at the zone-boundary point k = (0, 0.5, 0): 370 mₑ along a, 19000 along b and 22000 normal to the ab plane, with a harmonic mean of 1100. Their band comes within 0.02 eV of that edge at the zone-boundary point k = (0.5, 0, −0.5), where the gap counts as direct. Their density-of-states mass, with all bands and valleys, is 19.4 mₑ. At the edge's own wavevector, the next band of its spin lies 0.83 eV lower. Among the states within 0.1 eV of the edge, that vertical distance falls to about 0.75 eV.", "HSE06 puts the valence top at Γ, so the holes' masses may differ from these.", "The gap of these bands, 0.94 eV, is well under HSE06's, 3.29, but HSE06 can overstate the gaps of such compounds, so either may be the nearer.", "The remaining notes are on the crystal's structure and ground state.", "The crystal's relaxation began in space group P4/nbm with 80 atoms in the primitive cell, and didn't keep that symmetry.", "The magnetic order is undecided, since the lowest states are too close to rank with confidence."], "on_the_method": {"known_error": "We have no test on magnets or on bands as narrow as its electrons' and holes', whose masses depend strongly on the functional, and whose real carriers often hop as small polarons."}}, "run_times": {"this_property": ["r²SCAN+rVV10 single point with band energies, 5 runs (80 atoms, 54 k-points, spin-polarised): from 1.8 min (bands at 1 k-point) to 10 min (bands at 320 k-points) on 16 vCPUs (AMD EPYC), summing to 33 min.", "BoltzTraP2, band interpolation and Boltzmann transport (80 atoms, 8 bands, 37 irreducible k-points): 3 s on 4 vCPUs (AMD EPYC).", "Together these used 8.7 vCPU-hours."]}}